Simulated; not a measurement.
{"title": "Diffusion of Sb through Ru₂Al₃, by Ru vacancies", "series": ["Guests in Ru₂Al₃, on the Ru site", "Sb in intermetallic compounds, on a host atom's site"], "method": "Plane-wave PAW DFT in our DFT code, in a neutral periodic cell of the ideal crystal, of fixed size, at 0 K, with no zero-point energy or spin–orbit coupling. The learned potentials PET-MAD-S 1.6 and PET-OMat-S 1.0 proposed starting structures, and give none of the values. r²SCAN relaxed them with quicker settings: a 2×2×2 k-mesh, a smearing of 0.2 eV, coarser grids, larger cores for a host's late metals, and plane waves that fade out around 390 eV. r²SCAN's energies are single points at those structures, on a 5×5×5 mesh (interpolated from a coarser one) with that cutoff at 450 eV and a search for lower electronic and magnetic states, and are extrapolated from a smearing of 0.1 eV to none. PBEsol, RPBE and optB86b-vdW gave single points on the coarse mesh, with spin only where r²SCAN has moments and with those structures stretched to each one's own lattice, and take r²SCAN's correction for the mesh.", "search": "As the barrier was high, each potential led a search of its own. In the one that is kept, the potential found 34 forms and tried 138 paths between them. Over both, r²SCAN made 37 relaxations, screened the saddles that could matter by single points, and made 31 climbing-image elastic bands, from bent starts. No saddle's vibrations were calculated. The search allows one vacancy, within 5.5 Å of the guest, and at most one host atom on a wrong site, so it leaves out clusters of vacancies. This is diffusion through the perfect lattice, while in a real film grain boundaries are often much faster.", "definitions": "The migration barrier is the highest saddle of the lowest path found on which the guest can travel without end, over the defect's lowest form. The pair has to travel as a whole, so the vacancy must also get round the guest, or leave it and come back. A binding energy is positive where the two attract. The activation energies are the highest saddle over the lone guest on its site, with and without the cost of making the vacancy, and hold at low temperature while few guests are paired. But where a vacancy costs less than the binding energy, most guests on these sites are paired in equilibrium, so the one with equilibrium vacancies counts from the pair, and equals the migration barrier. Clusters aren't allowed for. A guest that prefers another sort of site has to pay that difference too. A removed host atom goes to a reservoir at either of two limits. Each is where the host meets that pure element (hexagonal close-packed Ru; face-centred cubic Al) or, if that comes first, where the other element's vacancies cost nothing. Each method has its own limits, which are named as in r²SCAN. These are outer bounds, which ignore antisites, the host's other compounds and any that the guest would form. A relaxation volume is by how much the defect would swell the crystal at a fixed shape (which the bulk modulus also assumes), and directions are on the conventional cell's three axes.", "known_errors": "Against measurements, the main method's activation energies with equilibrium vacancies, taken at a pure element's chemical potential or midway between the two and not at these records' narrower limits, were 51% off on average (2.25 eV, and at worst 101% too high, for Mo in MoSi₂) for 10 cases in TiC, ZrC, NbC, NiAl, MoSi₂, TiSi₂, CoSi₂ and TiN, and 9 were too high. That misses our mark for the values. The other functionals erred alike. The cell's size and the search's limits explain a part. The rest, which wasn't tested, is probably that real samples are off stoichiometry, and diffuse by clusters of defects or along boundaries. So diffusion in a real film may be many decades faster. The barrier wasn't checked apart from the other terms. In tests, a final mesh 1.6 times as dense moved 9 barriers by 0.01 eV on average (0.4% of their size, and 0.03 eV at most), and 21 vacancies' formation energies by 0.03 eV on average (1.4% of their size, and 0.13 eV at most). Cells of twice the size moved 14 barriers by 0.09 eV on average (3.0% of their size, and 0.39 eV at most), and 12 vacancies' formation energies by 0.07 eV on average (2.3% of their size, and 0.29 eV at most). VASP in our DFT code's place moved 7 barriers by 0.01 eV on average (0.3% of their size, and 0.02 eV at most), and 4 vacancies' formation energies by 0.01 eV on average (0.3% of their size, and 0.02 eV at most). The search can miss a lower path or form. Of 53 routes that a test searched again, twice as hard and with other potentials, 4 ended with a saddle or a resting form over 0.1 eV lower, and 2 with one that much higher, by up to 23% of the barrier. Binding energies are less sure in proportion. The denser mesh moved 7 of them by 0.03 eV on average (9% of their size, and 0.06 eV at most), and the larger cells moved 10 by 0.04 eV (10%, and 0.14 eV at most).", "doubts": ["Some of these results are doubtful; see the notes after them."], "host": {"name": "Ru₂Al₃", "structure": "Os₂Al₃ type", "space_group": "I4/mmm (139)", "r²SCAN lattice constants, Å": [3.077, 3.077, 14.287], "r²SCAN bulk modulus, GPa": 194, "supercell": "125 sites, at least 13.01 Å from their images", "formation energy, eV per atom": {"r²SCAN": -0.77, "PBEsol": -0.67, "RPBE": -0.67, "optB86b-vdW": -0.67}, "r²SCAN mean Bader charges, e": {"Ru": -2.96, "Al": 1.98}, "r²SCAN chemical potentials, in eV from the pure elements'": {"Ru-rich": {"Ru": 0.0, "Al": -1.28}, "Al-rich": {"Ru": -1.91, "Al": 0.0}}}, "values": {"migration barrier, eV": {"PBEsol": 3.82, "RPBE": 3.57, "optB86b-vdW": 3.69}, "vacancy's formation energy, eV": {"against pure Ru": {"r²SCAN": 2.63, "PBEsol": 2.42, "RPBE": 2.33, "optB86b-vdW": 2.38}, "Ru-rich": {"r²SCAN": 2.63, "PBEsol": 2.42, "RPBE": 2.33, "optB86b-vdW": 2.38}, "Al-rich": {"r²SCAN": 0.71, "PBEsol": 0.74, "RPBE": 0.64, "optB86b-vdW": 0.71}}, "activation energy with equilibrium vacancies, eV": {"Ru-rich": {"PBEsol": 5.38, "RPBE": 5.05, "optB86b-vdW": 5.23}, "Al-rich": {"PBEsol": 3.82, "RPBE": 3.57, "optB86b-vdW": 3.69}}, "r²SCAN binding energy of a pair 5.3 Å apart, partly with the quicker settings, eV": 0.16, "the path's highest hop that moves the guest": {"in which": "the guest moves 2.12 Å", "its top over the lowest pair, eV": {"r²SCAN": 0.96, "PBEsol": 0.87, "RPBE": 0.78, "optB86b-vdW": 0.78}}, "directions": "That barrier is for travel within the (0 0 1) plane or any equivalent. A vacancy that goes further than 5.5 Å from the guest wasn't tried, and might open more directions at that barrier.", "migration barrier in all three dimensions (an upper bound), eV": {"r²SCAN": 6.96, "PBEsol": 6.8, "RPBE": 6.3, "optB86b-vdW": 6.54}}, "rates": {"about": "Each is log₁₀ of a rate in s⁻¹, as ν exp(−E/kT) with that functional's energy. ν is 4.4 THz, the frequency in a sine-shaped well of the limiting hop's r²SCAN height, length and mass. That leaves out the entropy and the number of equivalent hops, which can add two or more decades, and an error of 0.1 eV is 0.75 decades at 400 °C.", "one pair's passages over the highest saddle": {"100 °C": {"r²SCAN": -40.7, "PBEsol": -39.0, "RPBE": -35.5, "optB86b-vdW": -37.2}, "400 °C": {"r²SCAN": -16.9, "PBEsol": -16.0, "RPBE": -14.1, "optB86b-vdW": -15.0}, "800 °C": {"r²SCAN": -5.9, "PBEsol": -5.3, "RPBE": -4.1, "optB86b-vdW": -4.7}}}, "the lowest form, in r²SCAN": {"form": "The guest is on a site of Al, 0.26 Å from its centre. Empty or shared site: Ru (2.3 Å from the guest). An atom of Al (2.8 Å from the guest) stands on a site of Ru.", "guest's nearest atoms' distances, Å": {"Ru": [2.58, 2.65, 2.9], "Al": [2.72, 2.77, 2.8, 2.82, 2.89, 2.91, 2.92, 3.0, 3.3, 3.33]}, "guest's Bader charge, e": -1.03, "guest's Bader volume, Å³": 25.3, "guest's moment, μB": 0.0, "relaxation volume, Å³": 10.4, "atoms around the guest (x y z from it, Å)": "Ru -1.41 1.76 -1.25; Ru 1.64 1.69 -1.22; Al -1.49 -1.38 1.81; Al 1.88 -1.41 -1.47; Al -1.44 1.78 1.63; Al 1.71 -1.37 1.77; Al 0.05 -2.89 0.07; Ru 0.12 0.21 2.89; Al 0.09 0.36 -2.89; Al 1.65 1.77 1.63; Al -3.00 0.21 -0.01; Al 3.29 0.30 0.10; Al 0.12 3.33 0.02"}, "the highest saddle, in r²SCAN": {"on a hop in which": "an atom of Ru moves 3.1 Å", "that atom's nearest atoms' distances, Å": {"Al": [2.3, 2.34, 2.47], "Sb": [2.46]}, "guest's nearest atoms' distances, Å": {"Ru": [2.46, 2.56, 2.78], "Al": [2.61, 2.71, 2.76, 2.78, 2.86, 2.93, 2.96, 3.08]}, "guest's Bader charge, e": -1.15, "guest's Bader volume, Å³": 24.1, "guest's moment, μB": 0.0, "relaxation volume, Å³": 17.4, "atoms around the guest (x y z from it, Å)": "Ru -1.98 0.07 -1.45; Ru 1.31 1.69 -1.42; Al 1.40 -1.45 1.65; Al 1.36 1.79 1.52; Al 1.59 -1.53 -1.66; Al -1.85 -1.32 1.60; Ru -0.20 0.16 2.77; Al -1.78 1.62 1.54; Al -0.34 -2.90 -0.12; Al 2.95 0.25 -0.08; Al -0.12 0.22 -3.07; Al -0.27 3.24 -0.19"}, "path": {"about": "Energies here are r²SCAN's with the quicker settings, over form A, which is the lowest with the final ones. These hops can be repeated without end, and each round advances the guest by 3.08 Å along [0 1 0] on average.", "forms": {"A": {"energy, eV": 0.0, "form": "The guest is on a site of Al, 0.26 Å from its centre. Empty or shared site: Ru (2.3 Å from the guest). An atom of Al (2.8 Å from the guest) stands on a site of Ru."}, "B": {"energy, eV": 0.43, "form": "The guest is on a site of Al, 0.43 Å from its centre. Empty or shared site: Ru (2.1 Å from the guest). An atom of Al (2.9 Å from the guest) stands on a site of Ru."}, "C": {"energy, eV": 0.6, "form": "The guest is on a site of Ru, 0.25 Å from its centre. Empty or shared site: Al (2.3 Å from the guest). An atom of Al (3.1 Å from the guest) stands on a site of Ru."}, "D": {"energy, eV": 0.45, "form": "The guest is on a site of Ru, 0.16 Å from its centre. Empty site: Ru (3.2 Å from the guest)."}}, "hops": [{"from": "A", "to": "B", "in which": "an atom of Ru moves 3.1 Å", "top, eV": 3.85}, {"from": "B", "to": "B", "in which": "an atom of Al moves 2.54 Å and an atom of Al moves 2.54 Å", "top, eV": 2.5}, {"from": "B", "to": "A", "in which": "an atom of Ru moves 3.1 Å", "top, eV": 3.85}, {"from": "A", "to": "C", "in which": "the guest moves 2.12 Å", "top, eV": 0.95}, {"from": "C", "to": "D", "in which": "an atom of Al moves 2.5 Å", "top, eV": 1.35}, {"from": "D", "to": "C", "in which": "an atom of Al moves 2.5 Å", "top, eV": 1.35}, {"from": "C", "to": "A", "in which": "the guest moves 2.12 Å", "top, eV": 0.95}]}, "notes_on_the_results": {"doubts": ["A host atom's hop limits the path, and atoms can take wrong sites well under its top. Cycles with two host atoms on wrong sites weren't tried, so the barrier is an upper bound.", "The host's atoms are arranged otherwise in the lowest pair than round the lone vacancy. The other methods take r²SCAN's choice for each, which may itself make their binding energies differ."]}, "run_times": ["r²SCAN relaxation of the perfect supercell, in our DFT code (125 atoms): 48 s on 16 vCPUs (AMD EPYC).", "r²SCAN single points at the full cutoff, on the fine mesh with a search for lower electronic states, and on the coarse mesh, in our DFT code, 8 runs (124 to 125 atoms): 29 to 42 s each on one H100.", "single points in PBEsol, RPBE, optB86b-vdW, in our DFT code, 4 runs (124 to 125 atoms): 10 to 32 s each on one H100.", "relaxations of a reference crystal or molecule in each functional, in our DFT code, 8 runs (1 to 6 atoms): 5 to 57 s each on 8 vCPUs (AMD EPYC).", "a search for forms and paths with the learned potential PET-MAD-S 1.6, which only proposes structures (124 atoms): 1,589 s on 8 vCPUs (AMD EPYC).", "a stretch of the search for the lowest path, which is many r²SCAN relaxations and elastic bands, in our DFT code, 2 runs (124 atoms): 247 to 446 s each on one H100.", "a search for forms and paths with the learned potential PET-OMat-S 1.0, which only proposes structures (124 atoms): 1,377 s on 8 vCPUs (Intel Xeon).", "a search for single sites' forms with the learned potential PET-MAD-S 1.6, which only proposes structures, 2 runs (124 to 125 atoms): 76 to 248 s each on 4 vCPUs (Intel Xeon).", "r²SCAN relaxations of one site, in our DFT code, 2 runs (124 to 125 atoms): 62 to 99 s each on 8 vCPUs (AMD EPYC, AMD EPYC 9755)."]}